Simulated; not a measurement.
{"formula": "Cu2AlGeTe4", "space_group": "I-42m", "property": "optical response and colour of a metal", "method": {"name": "r²SCAN+rVV10", "program": "dft", "known_error": "In our tests on 21 metals, its reflectance near 633 nm missed the measured one by 4 percentage points in the median, but by 19 to 28 in copper, TiN and AuAl₂, and in an earlier test by 38 in VN."}, "notes": ["The spectrum is that of independent particles, without local fields or spin–orbit coupling. The free electrons' damping isn't calculated, but taken as 0.1 eV. The transitions between bands are smeared by 0.1 eV, and their lifetimes, which would smooth peaks and dips, are left out.", "A reflectance is a flat surface's at normal incidence, and the colour is that of its mirror reflection in daylight. They and ε are means over polarisations. The film is free-standing and has that mean ε, and the sunlight is AM1.5G. The sphere is far smaller than the wavelength, and a value for a range is a mean over photon energy. The dip is the lowest clear local minimum from 390 to 750 nm, and its place is only rough.", "r²SCAN+rVV10 puts the filled d bands of Cu too high, so any transitions from them begin too low, in a true metal by some tenths of an eV.", "The lowest plasmon is taken as the first energy at which ε₁ rises through zero with an ε₂ under 2, or under 5 if that zero is sharp. The strongest peak of energy loss can lie far higher. Over 8 eV ε₁ often grazes zero, so the plasmon can be many eV wide, and another zero could have counted. Its energy hasn't been tested against measurement."], "values": {"unscreened_plasma_energy_of_free_electrons_eV": 2.29, "least_unscreened_plasma_energy_over_polarisations_eV": 1.0, "polarisation_of_plasmon_and_onset": "across c", "lowest_plasmon_eV": 15.85, "interband_onset_eV": 0.68, "reflectance_percent": {"450 nm": 33, "550 nm": 28, "633 nm": 27, "650 nm": 28}, "permittivity_at_633_nm": {"ε1": 7.2, "ε2": 5.4}, "dip_in_reflectance": {"wavelength_nm": 610, "reflectance_percent": 27}, "interband_ε2": {"0.5 eV": 0.37, "0.75 eV": 2.0, "1 eV": 3.3, "1.25 eV": 6.2, "1.5 eV": 4.8, "2 eV": 5.1, "3 eV": 8.9, "5 eV": 9.2}, "colour_CIELAB": {"L*": 60, "a*": 1, "b*": -7, "C*": 7}, "sunlight_absorbed_by_an_opaque_piece_percent": 68, "daylight_through_a_10_nm_film_percent": 56, "width_of_hyperbolic_range_eV": 0.36, "absorption_of_a_small_sphere_in_water_um2_per_um3": {"400 to 700 nm": 7.4, "700 to 1350 nm": 4.1}, "mean_interband_ε2_from_800_to_2500_nm": 3.6}, "structure": {"cell": {"a": 6.08, "c": 12.052}, "sites": [["Cu", "4d", 0, 0.5, 0.25], ["Al", "2a", 0, 0, 0], ["Ge", "2b", 0, 0, 0.5], ["Te", "8i", 0.2394, 0.2394, 0.1352]], "relaxed_in": "r²SCAN+rVV10", "starting_structure": "a calculated one from the Alexandria database"}, "ground_state": {"method": "r²SCAN+rVV10", "program": "dft", "energy_above_hull_meV_per_atom": 71, "magnetic_order": "none"}, "notes_on_the_results": {"notes": ["The free electrons' plasma energy is 2.29 eV (2.7 across c and 1.0 along c). The plasmon is given for light polarised across c, where the crystal conducts best. That polarisation's ε₁ first rises through zero at 0.74 eV, but with an ε₂ of 3.0 that is too damped to count as a plasmon. With such a loss a zero counts only if its width is under a fifth of its energy, and this one's width is 0.17 eV, which depends on the assumed damping. The lowest zero that is sharp, or has little loss, is the plasmon at 15.85 eV.", "Up to 8 eV, the mean ε₂ of the transitions between bands has local peaks of 8.7 at 1.8 eV and 15 at 3.7 eV. For light polarised across c, the ε₂ of the transitions between bands first reaches 1 at 0.68 eV. A clear window, in which it stays under 1 just above the plasmon, is looked for only where the plasmon lies under 5 eV.", "At 633 nm, depending on the polarisation, it reflects 26% across c and 31% along c, a contrast of 6 points by the unrounded values.", "Between 0.5 and 5 eV, a small sphere of it in water absorbs with its most prominent peak at 0.67 eV, where its cross-section for each volume is 14 μm² per μm³ and ε is −3.1 + 3.4i for the polarisation that absorbs most. By 5 eV that cross-section has risen further, to 46. The sphere's plasmon needs ε₁ near −3.5 and a small ε₂.", "From 0.3 eV, the lowest energy that is looked at, to 0.66 eV the crystal is hyperbolic: ε₁ is negative for one polarisation and positive for another, and in both larger in size than ε₂. The loss matters least at 0.42 eV, where ε is −27 + 9.5i across c and 9.7 + 1.4i along c. Its upper end is set by the negative ε₁, and just beyond it ε is −3.1 + 3.4i across c."]}, "run_times": {"this_property": ["r²SCAN+rVV10 single point with independent-particle optics (8 atoms, 245 k-points, 121 bands, k·p interpolation between the k-points): 71 s on 4 vCPUs (AMD EPYC)."]}}